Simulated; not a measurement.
{"formula": "La4Co3Cu", "space_group": "Pmm2", "property": "altermagnetism and spin splitting", "method": {"name": "r²SCAN", "program": "dft", "known_error": "Its classing of a given order agreed with a second analysis for all 137 antiferromagnets in our tests, so it is as sure as the calculated order and structure."}, "notes": ["These values belong to the calculated collinear order, which may well not be the real one, and another order would have others.", "In the calculated order, spins are parallel out to 2.34 Å, and opposed in half of the Co1–Co1 pairs at 4.65 Å and in half of the Co2–Co2 pairs at 4.65 Å. An element's sites are numbered as they come in the structure. The real crystal's pattern can be another.", "The remaining notes are on the crystal's structure and ground state.", "r²SCAN puts the magnetic metals Cr, Fe and Co too low in energy beside many of their compounds, so one that has been made can seem unstable, most of all where that element is among its competing phases.", "r²SCAN can give a metal moments that are too large, or that the real one lacks, and can choose the wrong order."], "values": {"is_altermagnet": false, "largest_spin_moment_within_a_sphere_μB": 1.52}, "structure": {"cell": {"a": 4.655, "b": 4.65, "c": 8.479}, "sites": [["La", "1a", 0, 0, 0], ["La", "1b", 0, 0.5, 0.3245], ["La", "1c", 0.5, 0, 0.4751], ["La", "1d", 0.5, 0.5, 0.7994], ["Co", "1a", 0, 0, 0.6674], ["Co", "1b", 0, 0.5, 0.6397], ["Co", "1c", 0.5, 0, 0.1911], ["Cu", "1d", 0.5, 0.5, 0.131]], "relaxed_in": "r²SCAN", "starting_structure": "a calculated one from the Alexandria database"}, "ground_state": {"method": "r²SCAN", "program": "dft", "energy_above_hull_meV_per_atom": 82, "magnetic_order": "antiferromagnetic"}, "notes_on_the_results": {"notes": ["It isn't an altermagnet, since a translation takes one spin's atoms to the other's, which makes the two spins' bands the same at every k-point. None of the orders that were searched is one."]}}